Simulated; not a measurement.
{"formula": "Ta3GaB2", "space_group": "P6_3/mmc", "property": "optical response and colour of a metal", "method": {"name": "r²SCAN", "program": "dft", "known_error": "In our tests on 21 metals, its reflectance near 633 nm missed the measured one by 4 percentage points in the median, but by 19 to 28 in copper, TiN and AuAl₂, and in an earlier test by 38 in VN."}, "notes": ["The spectrum is that of independent particles, without local fields or spin–orbit coupling. The free electrons' damping isn't calculated, but taken as 0.1 eV. The transitions between bands are smeared by 0.1 eV, and their lifetimes, which would smooth peaks and dips, are left out.", "A reflectance is a flat surface's at normal incidence, and the colour is that of its mirror reflection in daylight. They and ε are means over polarisations. The film is free-standing and has that mean ε, and the sunlight is AM1.5G. The sphere is far smaller than the wavelength, and a value for a range is a mean over photon energy.", "The lowest plasmon is taken as the first energy at which ε₁ rises through zero with an ε₂ under 2, or under 5 if that zero is sharp. The strongest peak of energy loss can lie far higher. Over 8 eV ε₁ often grazes zero, so the plasmon can be many eV wide, and another zero could have counted. Its energy hasn't been tested against measurement."], "values": {"unscreened_plasma_energy_of_free_electrons_eV": 3.37, "least_unscreened_plasma_energy_over_polarisations_eV": 3.27, "polarisation_of_plasmon_and_onset": "none, as they are those of the mean ε", "lowest_plasmon_eV": 20.91, "interband_onset_eV": null, "reflectance_percent": {"450 nm": 47, "550 nm": 50, "633 nm": 53, "650 nm": 54}, "permittivity_at_633_nm": {"ε1": 5.0, "ε2": 23}, "interband_ε2": {"0.5 eV": 41, "0.75 eV": 39, "1 eV": 26, "1.25 eV": 21, "1.5 eV": 23, "2 eV": 23, "3 eV": 16, "5 eV": 14}, "colour_CIELAB": {"L*": 76, "a*": 3, "b*": 4, "C*": 4}, "sunlight_absorbed_by_an_opaque_piece_percent": 47, "daylight_through_a_10_nm_film_percent": 23, "width_of_hyperbolic_range_eV": 0.0, "absorption_of_a_small_sphere_in_water_um2_per_um3": {"400 to 700 nm": 12, "700 to 1350 nm": 4.7}, "mean_interband_ε2_from_800_to_2500_nm": 29}, "structure": {"cell": {"a": 3.238, "c": 18.461}, "sites": [["Ta", "2a", 0, 0, 0], ["Ta", "4f", "1/3", "2/3", 0.1372], ["Ga", "2b", 0, 0, 0.25], ["B", "4f", "1/3", "2/3", 0.573]], "relaxed_in": "r²SCAN", "starting_structure": "a calculated one from the Open Quantum Materials Database"}, "ground_state": {"method": "r²SCAN", "program": "dft", "energy_above_hull_meV_per_atom": 104, "magnetic_order": "none"}, "notes_on_the_results": {"notes": ["The free electrons' plasma energy is 3.37 eV (3.3 across c and 3.6 along c). The mean ε₁ first rises through zero at 0.56 eV, but with an ε₂ of 47 that is too damped to count as a plasmon. The lowest zero that is sharp, or has little loss, is the plasmon at 20.91 eV.", "Up to 8 eV, the mean ε₂ of the transitions between bands has a local peak of 26 at 1.7 eV. It is already over 1 at 0.3 eV, the lowest energy that is looked at, so no onset is given. A clear window, in which it stays under 1 just above the plasmon, is looked for only where the plasmon lies under 5 eV.", "The absorption of a small sphere of it in water has no strong, clear peak between 0.5 and 5 eV, but rises to 35 μm² per μm³ by 5 eV. The sphere's plasmon needs ε₁ near −3.5 and a small ε₂.", "From 0.65 eV to 1.04 eV, ε₁ is negative for one polarisation and positive for another, and that is the widest of several such stretches. But to count as hyperbolic it has to be larger in size than ε₂ in both, and no such range is 0.05 eV wide. Within that stretch it comes nearest at 0.92 eV, where ε is −3.9 + 33i across c and 6.2 + 31i along c."]}, "run_times": {"this_property": ["r²SCAN single point with independent-particle optics (12 atoms, 507 k-points, 142 bands, k·p interpolation between the k-points): 87 s on 4 vCPUs (Intel Xeon)."]}}